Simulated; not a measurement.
{"formula": "PbCrF4", "space_group": "I4/mcm", "property": "Bader charges", "method": {"name": "r²SCAN+U (U = 1 eV on Cr), with Bader's analysis of the density", "program": "our DFT code", "known_error": "In our tests on over 100 crystals, our DFT code's and VASP's mean charges of an element differed by 0.01 e in the median, and by about 0.3 e at most, in perchlorates, where our DFT code's match a calculation with all the electrons."}, "notes": ["A Bader charge is not an oxidation state: in a salt it's usually smaller, and in an alloy it also counts how the atoms share the space.", "Our own script averages the atoms' charges, and gives any maximum of the density on a bond between two like atoms of a non-metal or metalloid to those atoms.", "The values leave out spin–orbit coupling.", "The remaining notes are on the crystal's structure and ground state.", "In our tests on five chlorides and bromides, the gap in r²SCAN with a U was up to 1.5 eV too narrow. We have tested no fluoride, whose gap may be several eV too narrow.", "With spin–orbit coupling a gap in r²SCAN+U is usually too narrow, so it needn't be nearer the real one than the gap without.", "r²SCAN+U can choose the wrong magnetic order, or give one to a crystal that really has none."], "caution": "The crystal's structure or ground state is in some doubt; see the notes after the results.", "values": {"mean_charges_e": {"Pb": 1.65, "Cr": 1.57, "F": -0.8}, "mean_basin_volumes_Å3": {"Pb": 20.1, "Cr": 12.5, "F": 14.6}}, "structure": {"cell": {"a": 5.755, "c": 11.054}, "sites": [["Pb", "4a", 0, 0, 0.25], ["Cr", "4d", 0, 0.5, 0], ["F", "16l", 0.1746, 0.6746, 0.1235]], "relaxed_in": "r²SCAN+U (U = 1 eV on Cr)", "starting_structure": "a calculated one from the Alexandria database"}, "ground_state": {"method": "r²SCAN+U", "program": "our DFT code", "energy_above_hull_meV_per_atom": 38, "magnetic_order": "ferromagnetic", "kind_of_order_is_decided_in_this_method": false}, "notes_on_the_results": {"notes": ["The remaining notes are on the crystal's structure and ground state.", "The crystal's relaxation began in space group C2/c with 12 atoms in the primitive cell, and ended within 0.03 Å of the higher symmetry of space group I4/mcm.", "The magnetic order is undecided, since the lowest states are too close to rank with confidence.", "The gap depends on the order: in r²SCAN+U and on the same k-points, another state, with opposed spins and no net moment, has a gap that is 0.14 eV wider."]}, "run_times": {"this_property": ["Our DFT code, r²SCAN+U single point with Bader charges (12 atoms, 240 k-points, spin-polarised): 40 s on 16 vCPUs (Intel Xeon)."]}}